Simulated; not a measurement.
{"formula": "BiInTe2", "space_group": "R3m", "property": "point defect", "of": {"defect": "Sn on In's site"}, "method": {"name": "HSE06 supercell at one k-point, with the atoms held where r²SCAN+rVV10 left them after a search in PBEsol, and corrected for its size", "program": "VASP 6.6.1, with our DFT code for the band gap and the permittivities, our DFT code for the step to the valence-band top, and pydefect 0.10.1 for the correction", "known_error": "Twenty donors' levels were 0.13 eV from measured ones on average, but the eight deeper than 0.1 eV were 0.3 off and the worst 1.2; those tests had no host whose gap r²SCAN closes. Any check of this hybrid's levels against measurement, here or in the notes, used r²SCAN's step from the supercell's highest filled level to the valence-band top. None was repeated with the hybrid's own step, which is used here. That step is calculated in our DFT code, and is taken to be the same in VASP."}, "notes": ["Charges from +1 to −1 were calculated, in a supercell of 48 atoms whose images lie 12.3 Å apart. There, at one mean-value k-point, away from Γ, VASP relaxed eleven defect structures with PBEsol, and then, with r²SCAN+rVV10, the best at each charge that the defect held. A relaxation stops, often at its first step in the second functional, once it is predicted to gain under 4 meV more in the first or 8 meV in the second, and that gain is counted. One that runs out of steps may have up to 50 meV left. The size correction (after Kumagai and Oba) uses a static permittivity of 74 to 154 by axis, from our DFT code's perturbation theory with r²SCAN. That functional gives this crystal next to no gap, so the permittivity is a rough one, from a coarse k-mesh that avoids the points of high symmetry.", "Only the nearest neighbours are listed, so longer bonds may be left out."], "caution": "Some of these results are doubtful; see the notes after them.", "values": {"host_band_gap_eV": 0.15, "stable_charges": [1, -1], "further_charges_may_be_stable": true, "transition_levels": [{"charges": "+1/-1", "above_valence_band_eV": 0.06, "below_conduction_band_eV": 0.09}]}, "structure": {"cell": {"a": 4.412, "c": 24.324}, "sites": [["Bi", "3a", 0, 0, 0], ["In", "3a", 0, 0, 0.1724], ["Te", "3a", 0, 0, 0.4075], ["Te", "3a", 0, 0, 0.5879]], "relaxed_in": "r²SCAN+rVV10", "starting_structure": "a calculated one from the Alexandria database"}, "ground_state": {"method": "r²SCAN+rVV10", "program": "our DFT code", "energy_above_hull_meV_per_atom": 90, "magnetic_order": "none"}, "notes_on_the_results": {"notes": ["The perfect crystal gains by a distortion that a defect or a carrier set off in another calculation, so it is probably unstable at 0 K, and these numbers are for the undistorted form.", "VASP then ran HSE06 on three of the defect's structures and on the perfect cell, with the atoms held. Those are the states that were stable in r²SCAN or might become so, and the hybrid hasn't tested any other charge. The valence-band top is the perfect cell's highest level, moved by HSE06's own step from its k-point to the true top, and the gap of 0.1 eV is HSE06's by our DFT code. Spin–orbit coupling is left out, and may narrow that gap by up to about 1 eV. The step from the perfect cell's highest filled level to the valence-band top is 0.49 eV, by two HSE06 runs in our DFT code on r²SCAN+rVV10's structures: the perfect supercell at its one k-point, and the crystal's own cell on a k-mesh. Having only one k-point shifts that level, usually downwards through the exact exchange, and counting the step from it cancels that error.", "As the Fermi level rises through the gap, the defect's charge goes from +1 to −1. (+1/−1) lies 0.06 eV above the valence-band top and 0.09 eV below the conduction-band bottom. It takes more than one electron at once, but there the charge 0 lies 0.06 eV higher by a hydrogen-like estimate, so near that a negative U isn't shown.", "Counting from the valence-band top, the study from r²SCAN+rVV10's energies, in the same gap, has (0/−1) shallow, under 0.01 eV from the valence-band top by a hydrogen-like model.", "At a charge of +1, it has 5 Te at 2.97 to 3.65 Å, where In had 6 Te at 3.24 to 3.49 Å (of which 1 Te is now 3.77 Å away), and lies 0.3 Å off the site. At a charge of −1, it has 5 Te at 3.07 to 3.66 Å, where In had 6 Te at 3.24 to 3.49 Å (of which 1 Te is now 3.79 Å away), and lies 0.5 Å off the site.", "In HSE06 some of the charge is in a band at a charge of 0, so that state is left out.", "A charge of 0 came out stable in r²SCAN, and here its energy is only an estimate, so the level that skips it may be false.", "The level (+1/−1) lies so near the valence-band top that the charge +1 may not be stable. The level (+1/−1) lies so near the conduction-band bottom that the charge −1 may not be stable.", "The remaining notes are on the crystal's structure and ground state.", "Another structure of this formula, one built by analogy with a form of TlBiTe₂, in space group R-3m, lies 45 meV per atom below the crystal.", "The ground state's bands, in r²SCAN+rVV10, touch or overlap only slightly, and that functional can close a real gap."]}, "run_times": {"this_property": ["Our DFT code, r²SCAN single point, 2 runs (4 atoms): 5 s (75 k-points) and 28 s (1,728 k-points) on 4 vCPUs (AMD EPYC).", "Our DFT code, r²SCAN single point with band energies, 3 runs (4 atoms): from 10 s (392 k-points, bands at 11 k-points) to 20 s (392 k-points, bands at 181 k-points) on 4 vCPUs, summing to 42 s.", "Our DFT code, r²SCAN single point with band energies (4 atoms, 392 k-points, bands at 612 k-points): 17 s on 16 vCPUs (AMD EPYC).", "Our DFT code, HSE06 single point with band energies, 3 runs (4 atoms, 108 k-points): from 23 s (bands at 3 k-points) to 55 s (bands at 6 k-points) on 16 vCPUs (Intel Xeon), summing to 1.9 min.", "Our DFT code, r²SCAN DFPT permittivity and Born charges with their ground state (4 atoms, 64 k-points): 2.5 min on 4 vCPUs (Intel Xeon).", "Our DFT code, r²SCAN DFPT Γ-point phonons with their ground state (4 atoms, 64 k-points): 5.5 min on 4 vCPUs (Intel Xeon).", "pydefect, finite-size charge corrections, 12 runs: 2 s each on 4 vCPUs (Intel Xeon), summing to 24 s.", "Our DFT code, HSE06 single point of the perfect supercell for the step to the valence-band top (48 atoms, 1 k-point): 24 s on 16 vCPUs (Intel Xeon).", "Our DFT code, HSE06 single point with band edges for the step to the valence-band top (4 atoms, 147 k-points): 16 s on 16 vCPUs (Intel Xeon).", "Its runs, timed or not, include those on the perfect crystal, and the semilocal search for the defect's structures."]}}